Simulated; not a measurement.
{"formula": "CrTe2", "space_group": "P-3m1", "property": "sound speeds, the Debye temperature, and rough estimates of the thermal conductivity", "method": {"name": "Christoffel's equation for sound, starting from the crystal as relaxed in PBE", "program": "dft", "run_in": "PBE", "by_quantity": ["Debye temperature, longitudinal speed of sound, transverse speed of sound: PBE, from the elastic constants"], "in_general": "The elastic constants, from strained cells in the ground state's own method, give the speeds and the Debye temperature. Cahill's model gives the conductivity of a glass, and Slack's formula a rough one for the crystal, with no scattering calculated and the anharmonicity guessed from Poisson's ratio. In our test on 51 measured crystals, with r²SCAN's elastic constants, Slack's was typically off by a factor of 2.6, either way. The ground state's own program gives the stresses. Our own scripts fit the elastic constants to them, and apply the published formulas.", "caveats": ["PBE has no long-range dispersion forces, so any speed that rests on contacts between neutral layers, chains or molecules is unsure.", "The ground state's runs didn't search the filling of the open d or f shell, so a state of lower energy, perhaps with a gap, may have been missed."]}, "notes": ["PBE has no long-range dispersion forces, so any speed that rests on contacts between neutral layers, chains or molecules is unsure."], "structure": {"cell": {"a": 3.83, "c": 6.21}, "sites": [["Cr", "1a", 0, 0, 0], ["Te", "2d", "1/3", "2/3", 0.2493]], "relaxed_in": "PBE", "starting_structure": "a calculated one from the Materials Project"}, "values": {"longitudinal_sound_speed_of_a_polycrystal_in_km/s": 2.78, "shear_sound_speed_of_a_polycrystal_in_km/s": 1.5, "Debye_mean_of_the_sound_speeds_in_km/s": 1.62, "highest_sound_speed_in_any_direction_in_km/s": 3.29, "lowest_sound_speed_in_any_direction_in_km/s": 1.17, "acoustic_impedance_of_a_polycrystal_in_MRayl": 18.0, "Debye_temperature_from_the_elastic_constants_in_K": 162, "least_lattice_thermal_conductivity_at_300_K_by_Cahill's_model_in_W/(m_K)": 0.36, "lattice_thermal_conductivity_at_300_K_by_Slack's_formula_in_W/(m_K)": null}, "notes_on_the_results": {"notes": ["Sound, from the elastic constants by the DFT code's PBE: in a polycrystal 2.78 km/s lengthwise and 1.50 in shear, from a bulk modulus of 30.7 GPa, a shear modulus of 14.5 GPa and a density of 6.46 g/cm³. Its acoustic impedance is 18.0 MRayl.", "The three waves' speeds in km/s are 3.26, 1.95 and 1.17 along a; 2.32, 1.25 and 1.25 along c. Over all directions they range from 1.17 to 3.29.", "Debye temperature: 162 K, from a mean speed of 1.62 km/s, which is over the single crystal's directions and weights the slowest waves most.", "Cahill's model gives 0.36 W/(m K) at 300 K for the conductivity that its lattice would have as a glass, which is roughly the least that it could have.", "In PBE it is a metal, whose electrons carry and scatter heat, so Slack's estimate is left out."]}, "run_times": {"this_calculation": ["PBE relaxation in a fixed cell for the elastic constants, 5 runs (3 atoms, 4,332 k-points, spin-polarised): from 39 s (3 steps) to 1.9 min (4 steps) on 16 vCPUs (AMD EPYC), summing to 7.4 min."]}}